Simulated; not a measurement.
{"formula": "TiP2S6", "space_group": "Fdd2", "property": "Seebeck coefficient against doping and temperature", "of": {"carriers": "holes"}, "method": {"name": "Boltzmann equation at a constant relaxation time, on HSE06's bands with spin–orbit coupling, as our own script fitted them to its levels and r²SCAN's", "program": "The DFT code and BoltzTraP2 26.3.1", "known_error": "In our only tests with gaps over 1 eV in r²SCAN, on three oxides and TiCoSb, whose gaps reach 2.2 eV, it fell short of all 14 measured coefficients, typically by a third. Our checks add no k-points between the lines that a note describes, so a value can occasionally be off by several times what they show, above all where many bands cross near an edge, as in a supercell."}, "notes": ["Each mass is that of one parabolic band with as many holes and the same conductivity or Seebeck coefficient.", "The values without an axis are for grains of all orientations side by side.", "While one sign of carrier conducts, the coefficient depends on how the relaxation time changes with energy, and not on its length. The second set of values has scattering in proportion to the density of states, which in doped crystals missed measurements by more, nearly always falling short, and sometimes had the wrong sign.", "The highest power factor is sought among the dopings of 10¹⁷ to 10²¹ per cm³ that give the coefficient the carriers' own sign, and leave the Fermi level within 0.5 eV of the gap.", "Doping only moves the Fermi level in the static crystal's bands, which is crude at 10²¹ per cm³. Phonon drag and polarons are left out, and whether the crystal can be so doped or so heated isn't calculated.", "The remaining notes are on the crystal's structure and ground state.", "The gap in r²SCAN is typically 20 to 30% too narrow, by our tests."], "caution": "The crystal's structure or ground state is in some doubt; see the notes after the results.", "values": {"net_doping_per_cm3": [1e+18, 1e+19, 1e+20, 1e+21], "seebeck_coefficient_microvolt_per_K": {"300 K": [671, 473, 276, 89], "600 K": [728, 530, 332, 134], "900 K": [756, 557, 359, 158]}, "seebeck_coefficient_with_scattering_by_density_of_states_microvolt_per_K": {"300 K": [639, 442, 249, 81], "600 K": [723, 525, 328, 142], "900 K": [758, 559, 361, 164]}, "seebeck_coefficient_by_axis_microvolt_per_K": {"a": {"300 K": [673, 475, 278, 84], "600 K": [721, 522, 323, 121], "900 K": [745, 546, 348, 146]}, "b": {"300 K": [664, 466, 269, 85], "600 K": [728, 530, 332, 138], "900 K": [760, 561, 363, 165]}, "c": {"300 K": [677, 478, 282, 97], "600 K": [737, 538, 340, 142], "900 K": [762, 564, 365, 164]}}, "conductivity_over_relaxation_time_1e18_per_ohm_m_s": {"300 K": [0.014, 0.14, 1.4, 12], "600 K": [0.011, 0.11, 1.1, 9.9], "900 K": [0.0096, 0.096, 0.95, 8.5]}, "conductivity_over_relaxation_time_by_axis_1e18_per_ohm_m_s": {"a": {"300 K": [0.015, 0.15, 1.5, 13], "600 K": [0.012, 0.12, 1.2, 9.9], "900 K": [0.0095, 0.094, 0.93, 8.1]}, "b": {"300 K": [0.014, 0.14, 1.3, 10], "600 K": [0.01, 0.1, 1.0, 9.0], "900 K": [0.0089, 0.089, 0.88, 8.0]}, "c": {"300 K": [0.014, 0.14, 1.4, 12], "600 K": [0.012, 0.12, 1.2, 11], "900 K": [0.01, 0.1, 1.0, 9.5]}}, "fermi_level_below_the_valence_band_top_eV": {"300 K": [-0.14, -0.08, -0.02, 0.07], "600 K": [-0.34, -0.22, -0.09, 0.05], "900 K": [-0.54, -0.36, -0.18, 0.02]}, "conductivity_mass_in_electron_masses": {"300 K": [2.0, 2.0, 2.0, 2.4], "600 K": [2.5, 2.5, 2.5, 2.8], "900 K": [2.9, 2.9, 3.0, 3.3]}, "seebeck_mass_in_electron_masses": {"300 K": [4.0, 4.0, 3.9, 3.1], "600 K": [3.1, 3.1, 3.0, 2.6], "900 K": [2.5, 2.5, 2.5, 2.2]}, "highest_power_factor_over_relaxation_time_1e10_W_per_m_K2_s": {"300 K": 14, "600 K": 20, "900 K": 22}, "doping_at_that_power_factor_per_cm3": {"300 K": 3e+20, "600 K": 5e+20, "900 K": 7e+20}, "seebeck_coefficient_at_that_power_factor_microvolt_per_K": {"300 K": 174, "600 K": 186, "900 K": 192}, "gap_of_these_bands_eV": 2.38}, "structure": {"cell": {"a": 7.944, "b": 11.28, "c": 21.172}, "sites": [["Ti", "8a", 0, 0, 0], ["P", "16b", 0.1086, 0.0626, 0.1634], ["S", "16b", 0.0188, 0.2292, 0.1738], ["S", "16b", 0.0308, 0.2723, 0.3293], ["S", "16b", 0.016, 0.2157, 0.9864]], "relaxed_in": "r²SCAN", "starting_structure": "a measured one from the Crystallography Open Database"}, "ground_state": {"method": "r²SCAN", "program": "dft", "energy_above_hull_meV_per_atom": 0, "magnetic_order": "none"}, "notes_on_the_results": {"notes": ["The bands are r²SCAN's, corrected by a fit to HSE06's own levels at 36 k-points. Near the edges the fit misses a point that is left out of it by about 3 meV, on average.", "The bands have a gap of 2.38 eV, against a gap of 1.64 eV in r²SCAN with spin–orbit coupling.", "Within 0.3 eV of their top, the valence bands have maxima at a point near k = (0.47, 0.33, 0) (4 valleys) and at the zone-boundary point k = (0, 1, 0) (one valley, 0.12 eV lower). Here k is in the reciprocal axes of the conventional cell. Valleys with a barrier of under 15 meV between them count as one. Where two bands cross, the interpolation can make the crossing look like a valley.", "The sums count the calculated bands' states within 1.2 eV of the band edges, with BoltzTraP2's limit on the Fermi function's argument (fd._FD_XMAX) set to 60. For the second set, our script finds the mean squared velocity at each energy in bins of 0.005 meV, on up to eight randomly shifted k-meshes.", "BoltzTraP2 interpolated the bands from 500 k-points that symmetry leaves distinct, and misses further points near the edges by about 1 meV. The crystal's lattice planes lie up to 10.6 Å apart, so each k-point near a band edge was put on a line of 16 across the zone, at right angles to those planes. As a check, the sums were repeated with lines of half as many, and with a Fourier series that is smoother from one line to the next, each time with other random shifts. That changes the given tables of Seebeck coefficients and conductivities by 1% or less, with a coefficient's size taken as at least 86 μV/K and at most 500.", "The remaining notes are on the crystal's structure and ground state.", "Its volume ends 9% larger and its cell's a ends 7% longer than in the measured structure from which it began, which is beyond the usual error."]}, "run_times": {"this_property": ["r²SCAN+SOC single point with band energies, 8 runs (18 atoms, 24 k-points): from 21 s (bands at 2 k-points) to 3.5 min (bands at 97 k-points) on 16 vCPUs, summing to 15 min.", "Gaussian-process model of a hybrid's correction to the bands, 3 runs: 2 s each on 4 vCPUs (AMD EPYC), summing to 6 s.", "HSE06+SOC single point with band energies, 3 runs (18 atoms, 15 k-points, light settings): from 3.3 min (bands at 9 k-points) to 3.9 min (bands at 12 k-points) on 32 vCPUs (AMD EPYC), summing to 11 min.", "BoltzTraP2, band interpolation and Boltzmann transport, 3 runs (18 atoms, 30 bands): from 21 s (278 irreducible k-points) to 30 s (500 irreducible k-points) on 4 vCPUs (AMD EPYC), summing to 73 s.", "BoltzTraP2, band interpolation and search for valleys (18 atoms, 30 bands, 117 irreducible k-points): 4 s on 4 vCPUs (AMD EPYC).", "Together these used 9.8 vCPU-hours."]}}